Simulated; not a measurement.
{"formula": "Y4CN", "space_group": "Imma", "property": "plasma frequency and Fermi velocity", "method": {"name": "r²SCAN", "program": "The DFT code and BoltzTraP2 26.3.1", "known_error": "In our tests on 28 metals, its plasma frequencies missed the measured ones by 13% in the median and were mostly too high, most of all in the magnets Fe and FeSn, at 1.7 and 2.6 times the measured."}, "notes": ["BoltzTraP2 interpolated the bands from 1260 irreducible k-points. The sums over the Fermi surface are at 300 K, without spin–orbit coupling. The plasma frequency is Drude's, unscreened. All electrons are taken to have one mean free path λ, which isn't calculated. Correlations that make electrons heavier are left out.", "These are the figures of the magnetic order that is given, and can change much with that order."], "values": {"plasma_frequency_eV": 2.08, "rms_fermi_velocity_1e5_m_per_s": 2.63, "resistivity_times_mean_free_path_1e-16_ohm_m2": 31.1, "lowest_plasma_frequency_eV": 1.7, "highest_plasma_frequency_eV": 2.35, "resistivity_times_mean_free_path_along_best_axis_1e-16_ohm_m2": 25.4, "resistivity_times_mean_free_path_along_worst_axis_1e-16_ohm_m2": 46.1}, "structure": {"cell": {"a": 7.152, "b": 7.233, "c": 10.154}, "sites": [["Y", "8h", 0, 0.0181, 0.2425], ["Y", "8i", 0.2372, 0.25, 0.008], ["C", "4a", 0, 0, 0], ["N", "4c", 0.25, 0.25, 0.25]], "relaxed_in": "r²SCAN", "starting_structure": "a calculated one from the Alexandria database"}, "ground_state": {"method": "r²SCAN", "program": "dft", "energy_above_hull_meV_per_atom": null, "magnetic_order": "antiferromagnetic"}, "notes_on_the_results": {"notes": ["The plasma frequency is 2.35 eV along a, 2.16 along b and 1.70 along c, with a root mean square of 2.08. On their own k-mesh, these sums have 0.52 states per eV and atom at the Fermi level.", "The resistivity times λ is 25.4 × 10⁻¹⁶ Ω m² along a, 28.2 along b and 46.1 along c, with a harmonic mean of 31.1.", "The remaining notes are on the crystal's structure and ground state.", "The spin density's absolute value adds up to 0.75 μB per formula unit, and the moments within atomic spheres, without their signs, to 0.15. Before it's relaxed, this state lies 1.0 meV per atom below the one without spin, and 1.2 on a finer k-mesh. Another pattern of the spins is too close in energy to rank, so the pattern is in doubt, and with it the bands near the Fermi level. DFT often gives a metal weak moments that the real one lacks, so this one's may not be real.", "The energy above the hull has no value, since the competing phases weren't searched for spins that no one atom holds, which could lower them too. The crystal's state without spin lies at least 40 meV per atom above the hull, by our list of measured and predicted phases in the same method, and perhaps much more."]}, "run_times": {"this_property": ["r²SCAN single point with band energies (24 atoms, 192 k-points, bands at 36 k-points, spin-polarised): 7.3 min on 4 vCPUs (Intel Xeon).", "r²SCAN single point with band energies, 10 runs (24 atoms, 192 k-points, spin-polarised): from 2.1 min to 5.6 min (both of those: bands at 420 k-points) on 16 vCPUs (Intel Xeon), summing to 36 min.", "BoltzTraP2, band interpolation and Boltzmann transport, 5 runs (24 atoms): from 4 s (24 bands, 36 irreducible k-points) to 21 s (26 bands, 1,260 irreducible k-points) on 4 vCPUs (AMD EPYC), summing to 41 s.", "Together these used 10 vCPU-hours."]}}